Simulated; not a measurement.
{"formula": "OsIBr3", "space_group": "Cc", "property": "relaxed structure and formation energy", "method": {"name": "r²SCAN+rVV10", "program": "our DFT code", "known_error": "On crystals of molecules or chains in our tests, it missed measured formation enthalpies by 0.07 eV per atom and volumes by 3% on average. Its competing phases and elements may have used any of our builds. Put on one zero, their energies agreed within 0.13 meV per atom in nine of ten, but about one magnetic run in fifty ended in another state."}, "notes": ["The values with spin–orbit coupling rest on a further run, with no atom moved and the spins started along c. All the others leave it out. In our tests on six compounds, our DFT code and VASP differed by 0.01 eV per atom on average in the coupling's effect on the formation energy.", "The hull is built from a list of measured and predicted phases of these elements, in the same method. Most of those were relaxed by a learned potential and then loosely by DFT, which in a few left the potential's cell as it was.", "In our tests the cohesive energies of 22 transition metals missed by 0.4 eV per atom on average, and a compound carries its elements' errors in proportion.", "A label such as Br1 counts that element's sites, in the structure's order.", "The formation energy is relative to hcp Os, solid I₂ and solid Br₂.", "Our list of phases has no other structure of this formula, so none was compared.", "Its gap is called direct or indirect in the zone of the magnetic cell, which is twice as large as the crystal's primitive cell and folds its bands.", "Its two gaps alone don't show whether spin–orbit coupling has inverted the bands.", "Without a U, the gap in r²SCAN+rVV10 of a compound with moments on an open d shell can be several times too narrow.", "The magnetic orders were compared without spin–orbit coupling, which is strong on Os, and can change which is lowest.", "r²SCAN+rVV10 can choose the wrong magnetic order, or give one to a crystal that really has none."], "caution": "Some of these results are doubtful; see the notes after them.", "structure": {"cell": {"a": 7.417, "b": 15.155, "c": 6.348, "beta": 124.19}, "sites": [["Os", "4a", 0, 0.067, 0], ["I", "4a", 0.2565, 0.1824, 1.0041], ["Br", "4a", 0.221, 0.058, 0.4753], ["Br", "4a", 0.2571, 0.324, 0.4877], ["Br", "4a", 0.2717, 0.4438, 0.0229]], "relaxed_in": "r²SCAN+rVV10", "before_relaxation": {"source": "a calculated one from the Alexandria database", "space_group": "Cc", "cell": {"a": 7.816, "b": 15.881, "c": 6.466, "beta": 120.43}, "sites": [["Os", "4a", 0, 0.0651, 0], ["I", "4a", 0.2386, 0.1781, 0.9949], ["Br", "4a", 0.2017, 0.0532, 0.4496], ["Br", "4a", 0.271, 0.3322, 0.503], ["Br", "4a", 0.2963, 0.4456, 0.049]]}}, "values": {"formation_energy_eV_per_atom": -0.112, "energy_above_hull_meV_per_atom": 52, "cohesive_energy_eV_per_atom": 3.01, "band_gap_eV": 0.23, "gap_is_direct": false, "least_direct_gap_eV": 0.25, "density_g_per_cm3": 6.27, "volume_Å3_per_atom": 29.51, "magnetic_order": "antiferromagnetic", "kind_of_order_is_decided_in_this_method": true, "net_moment_μB_per_formula_unit": 0.0, "formation_energy_with_spin_orbit_eV_per_atom": -0.126, "band_gap_with_spin_orbit_eV": 0.16, "dimensions_of_bonding": 1, "is_polar": true, "nearest_neighbours_Å": {"Os–Br": 2.41, "Os–I": 2.57}, "neighbours": {"Os": "5 Br at 2.41 to 2.58 Å and 1 I at 2.57 Å [OsBr₅I octahedron, angles 84 to 94°]", "I": "1 Os at 2.57 Å", "Br1": "2 Os at 2.50 and 2.57 Å (96° apart)", "Br2": "1 Os at 2.41 Å", "Br3": "2 Os at 2.51 and 2.58 Å (95° apart)"}, "shortest_distances_of_other_pairs_Å": {"Os–Os": 3.77}, "lowest_mixture_of_other_formulas": [{"formula": "OsBr4", "space_group": "Cmmm", "share_of_atoms": 0.75, "formation_energy_eV_per_atom": -0.218, "structure_is_by_analogy": true}, {"formula": "I2", "share_of_atoms": 0.2}, {"formula": "Os", "share_of_atoms": 0.05}], "energy_above_that_mixture_meV_per_atom": 52}, "notes_on_the_results": {"notes": ["DFT reaches this structure both by itself and after a learned potential has taken the relaxation's first steps. No distortion of lower symmetry was looked for, except any that an order of spins or orbitals brings, so the crystal may be unstable against one.", "Through its 1 I and 5 Br, Os shares edges with 2 Os.", "The strongest bonds, judged by their lengths, form chains, and the shortest contact between those is I–Br at 3.74 Å.", "In its magnetic order, a distortion strains the crystal by up to 0.9% and shifts atoms by up to 0.06 Å, which is averaged out in the structure that is given. Before that averaging, half of Os has 5 Br at 2.39 to 2.58 Å and half has 5 Br at 2.44 to 2.58 Å.", "By the formula's charges, its Os has four 5d electrons, and in an octahedron spin–orbit coupling usually leaves such an ion with no moment (J = 0). So the real crystal may well have no moments on Os, and no order of them. In our tests K₂OsBr₆ and Ba₂YIrO₆ kept their moments even with the coupling, though both are really non-magnetic (Warzanowski et al., doi:10.1103/PhysRevB.108.125120, 2023; and Hammerath et al., arXiv:1707.06027, 2017)."]}, "run_times": {"relaxation_and_ground_state": ["The learned potential PET-MAD, first guess at the structure, which DFT may not use (10 atoms): 17 s on 4 vCPUs (AMD EPYC).", "Our DFT code, r²SCAN+rVV10 single point, 3 runs (10 atoms): from 32 s (120 k-points, light settings) to 50 s (36 k-points, spin-polarised) on 4 vCPUs (Intel Xeon), summing to 2.0 min.", "Our DFT code, r²SCAN+rVV10 single point, 19 runs (spin-polarised, light settings): from 11 s (10 atoms, 120 k-points) to 71 s (20 atoms, 64 k-points) on 16 vCPUs, summing to 9.2 min.", "Our DFT code, r²SCAN+rVV10 relaxation, 7 runs (spin-polarised): from 7 s (10 atoms, 48 k-points, 2 steps) to 2.7 min (20 atoms, 168 k-points, 2 steps) on 16 vCPUs, summing to 8.5 min.", "Our DFT code, r²SCAN+rVV10 single point with band energies, 4 runs (20 atoms, spin-polarised): from 19 s (24 k-points, bands at 16 k-points) to 4.8 min (168 k-points, bands at 139 k-points) on 16 vCPUs, summing to 14 min.", "Our DFT code, r²SCAN+rVV10+SOC single point with band energies, 2 runs (20 atoms, 24 k-points): 98 s (with a search for the band edges over many further k-points) and 2.1 min (bands at 16 k-points) on 16 vCPUs (Intel Xeon).", "Together these used 9.5 vCPU-hours."]}}